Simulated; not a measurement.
{"formula": "AlN", "space_group": "P6_3mc", "property": "point defect", "of": {"defect": "P on N's site"}, "method": {"name": "HSE06 supercell at one k-point, with the atoms relaxed from where r²SCAN left them after a search in PBEsol, and corrected for its size, with r²SCAN's changes of energy in a larger supercell of 156 atoms", "program": "VASP 6.6.1, with our DFT code for the band gap and the permittivities, and pydefect 0.10.1 for the correction", "known_error": "This sort of defect wasn't checked systematically, but donors' levels deeper than 0.1 eV were 0.3 eV from measured ones on average, and anion vacancies' 0.5 eV; those tests had no larger supercell and no relaxation in the hybrid."}, "notes": ["Charges from +4 to −2 were calculated, in a supercell of 64 atoms whose images lie 9.6 Å apart. There, at one mean-value k-point, away from Γ, VASP relaxed 34 defect structures with PBEsol, and then, with r²SCAN, the best at each charge that the defect held. A relaxation stops, often at its first step in the second functional, once it is predicted to gain under 4 meV more in the first or 8 meV in the second, and that gain is counted. One that runs out of steps may have up to 50 meV left. The size correction (after Kumagai and Oba) uses a static permittivity of 7.7 to 9.1 by axis.", "VASP then relaxed the perfect cell and eight of the defect's structures in HSE06, on the same lattice. The perfect cell's atoms hardly moved. The valence-band top is the perfect cell's highest level, moved by r²SCAN's step from its k-point to the true top, and the gap of 5.6 eV is HSE06's by our DFT code.", "No charge more positive than +4 was calculated, though it may reach one, so a level may be missing. An electron that might trap itself beside it wasn't sought. Only the nearest neighbours are listed, so longer bonds may be left out.", "The remaining notes are on the crystal's structure and ground state.", "The gap in r²SCAN is typically 20 to 30% too narrow, by our tests."], "caution": "Some of these results are doubtful; see the notes after them.", "values": {"host_band_gap_eV": 5.6, "stable_charges": [4, 3, 2, 1, 0], "further_charges_may_be_stable": true, "transition_levels": [{"charges": "+4/+3", "above_valence_band_eV": 0.01, "below_conduction_band_eV": 5.59}, {"charges": "+3/+2", "above_valence_band_eV": 0.27, "below_conduction_band_eV": 5.33}, {"charges": "+2/+1", "above_valence_band_eV": 0.62, "below_conduction_band_eV": 4.98}, {"charges": "+1/0", "above_valence_band_eV": 0.95, "below_conduction_band_eV": 4.65}], "capture_of_a_carrier": {"charge_before": 1, "captures": "electron", "zero_phonon_line_eV": 4.65, "relaxation_energy_eV": 0.72, "mean_phonon_energy_meV": 73, "huang_rhys_factor": 9.9, "classical_barrier_to_nonradiative_capture_eV": 5.32, "emission_peak_if_radiative_eV": 3.92, "emission_width_at_300_K_eV": 0.58}}, "structure": {"cell": {"a": 3.107, "c": 4.979}, "sites": [["Al", "2b", "1/3", "2/3", 0], ["N", "2b", "1/3", "2/3", 0.3816]], "relaxed_in": "r²SCAN", "starting_structure": "a measured one from the Crystallography Open Database"}, "ground_state": {"method": "r²SCAN", "program": "our DFT code", "energy_above_hull_meV_per_atom": 0, "magnetic_order": "none"}, "notes_on_the_results": {"notes": ["With r²SCAN, VASP also relaxed the states that are stable or nearly so in a larger supercell, of 156 atoms whose images lie 12.3 Å apart, and corrected them likewise. That changed their energies by +0.02 eV at +4, −0.20 eV at +3, −0.08 eV at +2, −0.11 eV at +1, −0.06 eV at 0 and +0.01 eV at −1. HSE06 wasn't run in that cell, and its energies at those charges are given the same changes. A still larger cell might move a level by up to as much again, either way.", "As the Fermi level rises through the gap, the defect's charge goes from +4 to +3, then +2, then +1, then 0. (+4/+3) lies 0.01 eV above the valence-band top and 5.59 eV below the conduction-band bottom. (+3/+2) lies 0.27 eV above the valence-band top and 5.33 eV below the conduction-band bottom. (+2/+1) lies 0.62 eV above the valence-band top and 4.98 eV below the conduction-band bottom. (+1/0) lies 0.95 eV above the valence-band top and 4.65 eV below the conduction-band bottom. No negative state was found to be stable in the gap (though the crossing (0/−1) lies only 0.22 eV inside the conduction band).", "Counting from the valence-band top, the study from r²SCAN's energies, in the same gap, has (+3/+2) at 0.45 eV; (+2/+1) at 0.49 eV; (+1/0) at 1.17 eV.", "At a charge of 0, it has 4 Al at 2.18 to 2.22 Å, where N had 4 Al at 1.89 Å. At a charge of +1, with one unpaired electron and 45% of the atoms' spin on one P, it has 4 Al at 2.21 to 2.39 Å, where N had 4 Al at 1.89 Å. At a charge of +2, it has 1 N at 1.90 Å and 1 Al at 2.20 Å, where N had 4 Al at 1.89 Å, and lies 0.4 Å off the site, and 2 Al atoms have moved 0.7 to 0.8 Å off their sites. At a charge of +3, with one unpaired electron and 49% of the atoms' spin on one P, it has 1 N at 1.78 Å, where N had 4 Al at 1.89 Å, and lies 0.6 Å off the site, and 2 Al atoms have moved 0.7 to 0.9 Å off their sites. At a charge of +4, it has 2 N at 1.74 to 1.85 Å, where N had 4 Al at 1.89 Å, and lies 1.1 Å off the site, and 2 Al atoms have moved 0.7 to 0.9 Å away from the defect's site.", "The defect's own relaxation in HSE06 gained 0.02 eV at +4, 0.01 eV at +3, 0.01 eV at +2, 0.01 eV at +1, 0.00 eV at 0, 0.01 eV at −1 and 0.01 eV at −2.", "At a charge of +1 the defect can capture an electron from the conduction-band bottom, which frees 4.65 eV. The atoms then move, by 1.1 amu^½ Å in mass-weighted distance, and give 0.72 eV to phonons, so the emission peaks at 3.92 eV. Of that relaxation, 0.24 eV is the correction for the cell's size, mostly for the ions' polarisation beyond it. The motion and its forces are only those within the cell. By the forces that set off that motion, the phonons' mean energy is 73 meV, and so the Huang–Rhys factor is 9.9. That makes the band 0.54 eV wide at half its height in the cold, and 0.58 eV at 300 K. The two states' parabolas cross 5.3 eV up, which is the classical barrier to capture without light. Any error in HSE06's gap passes into these energies. Stiff modes rule the phonons' mean energy, so the Huang–Rhys factor is a lower bound. In our one test, HSE06 put the emission of C in GaN 0.6 eV too low.", "That near the valence-band top, and at so high a charge, (+4/+3) and (+3/+2) may not lie in the gap at all, given the error of the correction for the cell's size.", "HSE06 often makes so wide a gap too narrow, by a few tenths of an eV or, in the widest, by over 2 eV, so levels may lie further from one edge or both than is given, and one just inside the true gap may be missed.", "The remaining notes are on the crystal's structure and ground state.", "Only estimates put some other structures of this formula higher, so one may still be lower. They rest partly on a stored DFT result in our DFT code's r²SCAN, and partly on structures that a learned potential relaxed, and DFT didn't."]}, "run_times": {"this_property": ["Our DFT code, r²SCAN single point (4 atoms, 320 k-points): 4 s on 4 vCPUs (AMD EPYC).", "Our DFT code, HSE06 single point (4 atoms, 144 k-points): 3 s on 16 vCPUs (AMD EPYC).", "Our DFT code, r²SCAN single point with band energies (4 atoms, 600 k-points, bands at 4 k-points): 4 s on 4 vCPUs (AMD EPYC).", "Our DFT code, r²SCAN DFPT Γ-point phonons, permittivity and Born charges with their ground state (4 atoms, 320 k-points, 320-point k-mesh for the density and further k-points of its own for the field's response): 8 s on 4 vCPUs (Intel Xeon).", "pydefect, finite-size charge corrections, 57 runs: 2 to 4 s each on 4 vCPUs, summing to 2.0 min.", "Its runs, timed or not, include those on the perfect crystal, and the semilocal search for the defect's structures."]}}